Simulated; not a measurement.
{"formula": "Sr2AuIn", "space_group": "P4/mmm", "property": "plasma frequency and Fermi velocity", "method": {"name": "r²SCAN", "program": "The DFT code and BoltzTraP2 26.3.1", "known_error": "In our tests on 28 metals, its plasma frequencies missed the measured ones by 13% in the median and were mostly too high, most of all in the magnets Fe and FeSn, at 1.7 and 2.6 times the measured."}, "notes": ["BoltzTraP2 interpolated the bands from 400 irreducible k-points. The sums over the Fermi surface are at 300 K, without spin–orbit coupling. The plasma frequency is Drude's, unscreened. All electrons are taken to have one mean free path λ, which isn't calculated. Correlations that make electrons heavier are left out."], "values": {"plasma_frequency_eV": 4.59, "rms_fermi_velocity_1e5_m_per_s": 6.07, "resistivity_times_mean_free_path_1e-16_ohm_m2": 16.4, "lowest_plasma_frequency_eV": 3.93, "highest_plasma_frequency_eV": 4.88, "resistivity_times_mean_free_path_along_best_axis_1e-16_ohm_m2": 15.3, "resistivity_times_mean_free_path_along_worst_axis_1e-16_ohm_m2": 19.3}, "structure": {"cell": {"a": 3.829, "c": 8.319}, "sites": [["Sr", "2g", 0, 0, 0.2291], ["Au", "1c", 0.5, 0.5, 0], ["In", "1d", 0.5, 0.5, 0.5]], "relaxed_in": "r²SCAN", "starting_structure": "a calculated one from the Alexandria database"}, "ground_state": {"method": "r²SCAN", "program": "dft", "energy_above_hull_meV_per_atom": 58, "magnetic_order": "none"}, "notes_on_the_results": {"notes": ["The plasma frequency is 4.88 eV in the ab plane and 3.93 along c, with a root mean square of 4.59. On their own k-mesh, these sums have 0.67 states per eV and atom at the Fermi level.", "The resistivity times λ is 15.3 × 10⁻¹⁶ Ω m² in the ab plane and 19.3 along c, with a harmonic mean of 16.4."]}, "run_times": {"this_property": ["r²SCAN single point with band energies, 5 runs (4 atoms, 384 k-points): from 10 s (bands at 72 k-points) to 24 s (bands at 320 k-points) on 4 vCPUs (AMD EPYC), summing to 79 s.", "BoltzTraP2, band interpolation and Boltzmann transport, 3 runs (4 atoms, 5 bands): from 11 s (72 irreducible k-points) to 17 s (400 irreducible k-points) on 4 vCPUs (AMD EPYC), summing to 39 s.", "Together these used 7.9 vCPU-minutes."]}}